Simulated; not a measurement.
{"formula": "Ni2RuSe4", "space_group": "P-1", "property": "magnetic ground state among collinear orders", "method": {"name": "r²SCAN", "program": "dft", "known_error": "On metals of V to Ni other than oxides and halides in our tests, it told rightly whether a magnet has a net moment or is an antiferromagnet in 82 of 96, made strong magnets' net moments 14% too large on average, and gave moments to 13 of 22 that have no magnetic order. Its competing phases and elements may have used any of our builds. Put on one zero, their energies agreed within 0.13 meV per atom in nine of ten, but about one magnetic run in fifty ended in another state."}, "values": {"magnetic_order": "none", "kind_of_order_is_decided_in_this_method": true, "net_moment_μB_per_formula_unit": 0.0}, "structure": {"cell": {"a": 3.865, "b": 5.971, "c": 6.055, "alpha": 63.09, "beta": 86.67, "gamma": 76.46}, "sites": [["Ni", "2i", 0.3499, 0.4606, 0.305], ["Ru", "1a", 0, 0, 0], ["Se", "2i", 0.0922, 0.7516, 0.4621], ["Se", "2i", 0.4101, 0.249, 0.0426]], "relaxed_in": "r²SCAN", "starting_structure": "a calculated one from the Alexandria database"}, "ground_state": {"method": "r²SCAN", "program": "dft", "energy_above_hull_meV_per_atom": 74}, "notes_on_the_results": {"notes": ["No lower state came from starting with parallel or opposed spins."]}}